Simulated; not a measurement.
{"formula": "GaBr3", "space_group": "P2_1/c", "property": "relaxed structure and ground state", "method": {"name": "BLYP", "program": "dft", "in_general": "The crystal is relaxed with density functional theory in a plane-wave PAW code, using BLYP, a GGA functional, with spin. DFT starts from a learned potential's guess (PET-MAD or PET-OMat) where that lies near the starting structure, and from the starting structure too where the guess goes far. A few collinear magnetic orders are tried wherever a moment survives, and the relaxation keeps the starting symmetry unless such an order lowers it. All this is at 0 K, for perfectly ordered crystals, without zero-point energy, spin–orbit coupling, a Hubbard U or long-range dispersion forces."}, "caution": "Some of these results are doubtful; see the notes after them.", "values": {"volume_Å3_per_atom": 171.93, "density_g_per_cm3": 0.75, "formation_energy_eV_per_atom": -0.885, "band_gap_eV": 3.38, "least_direct_gap_eV": 3.38, "magnetic_order": "none"}, "structure": {"cell": {"a": 14.423, "b": 10.45, "c": 19.526, "beta": 110.82}, "sites": [["Ga", "4e", 0.1309, 0.0061, 0.03], ["Br", "4e", -0.0005, 0.6344, 0.4399], ["Br", "4e", 0.2053, 0.3666, 0.4675], ["Br", "4e", 0.2235, 0.6134, 0.6307]], "relaxed_in": "BLYP", "starting_structure": "a measured one from the Crystallography Open Database", "before_relaxation": {"space_group": "P2_1/c", "cell": {"a": 8.874, "b": 5.637, "c": 11.006, "beta": 107.81}, "sites": [["Ga", "4e", 0.2005, 0.0022, 0.0496], ["Br", "4e", 0.0014, 0.7233, 0.385], ["Br", "4e", 0.3276, 0.2485, 0.4531], ["Br", "4e", 0.3297, 0.7439, 0.7096]]}}, "measured": ["The calculation began from the structure of COD 8103998 (Zeitschrift für Kristallographie 219, 88, 2004)."], "notes_on_the_results": {"notes": ["Relaxed GaBr₃: space group P2_1/c, 16 atoms in the primitive cell, 171.93 Å³ per atom, 0.75 g/cm³", "Neighbours: Ga has 4 Br (2 at 2.31 and 2 at 2.54 Å) [GaBr₄, with angles of 92, 110 and 122°]. Br1 has 2 Ga at 2.54 Å (88° apart). Br2 has 1 Ga at 2.31 Å. Br3 has 1 Ga at 2.31 Å. The shortest Ga–Ga distance is 3.54 Å.", "The strongest bonds, judged by their lengths, form separate Ga₂Br₆ groups, and the shortest contact between those is Br–Br at 7.82 Å.", "DFT ends in this structure from a learned potential's guess, which lay near the starting structure.", "Formation energy: −0.885 eV per atom, from α-Ga (space group Cmce) and solid Br₂ (space group Cmce).", "Magnetism: no moments survive from a start with parallel spins.", "Band gap (BLYP): 3.38 eV, direct, at the zone-boundary point k = (0.5, 0.5, 0). The valence bands are as high at the zone-boundary point k = (0, 0.5, 0.5), to within 0.01 eV. Here k is in the reciprocal axes of the conventional cell."], "on_the_method": {"caveats": ["Its layers, chains or molecules are all but unbound in this functional, so its volume probably depends on where the relaxation stopped."]}}, "run_times": {"this_calculation": ["BLYP single point (16 atoms, 24 k-points, spin-polarised): 12 s on 4 vCPUs (AMD EPYC).", "BLYP relaxation (16 atoms, 24 k-points, 26 steps): 3.5 min on 4 vCPUs (AMD EPYC).", "BLYP relaxation, 2 runs (16 atoms, 2 steps): 8 s (9 k-points) and 11 s (18 k-points) on 16 vCPUs (AMD EPYC).", "BLYP single point with band energies, 2 runs (16 atoms, 9 k-points): 16 s (bands at 25 k-points) and 41 s (bands at 33 k-points) on 16 vCPUs.", "Together these used 35 vCPU-minutes."]}}